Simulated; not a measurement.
{"formula": "PdTiO4", "space_group": "I4_1md", "property": "spin–orbit splittings at the band edges", "method": {"name": "r²SCAN with spin–orbit coupling", "program": "dft", "known_error": "In our tests on 11 semiconductors with no atom heavier than tellurium, r²SCAN's split-off energies were typically 5% under the measured ones (in Carrier and Wei, arXiv:cond-mat/0403409), while its gaps are usually too narrow, and its spin splittings have had only one test against measurement (Sakano et al., arXiv:1205.3005)."}, "notes": ["The bands, and so the gap, were made self-consistent with spin–orbit coupling, with no atom moved.", "Coordinates of k are in the reciprocal axes of the conventional cell."], "caution": "The crystal's structure or ground state is in some doubt; see the notes after the results.", "values": {"r²SCAN_gap_without_the_coupling_eV": 0.84, "r²SCAN_gap_with_the_coupling_eV": 0.84, "valence_top_at": "near k = (0, 0, 0.67)", "conduction_bottom_at": "near k = (0, 0, 0.83)", "valence_spin_splitting_meV": 0, "conduction_spin_splitting_meV": 0}, "structure": {"cell": {"a": 6.477, "c": 6.044}, "sites": [["Pd", "4a", 0, 0, 0], ["Ti", "4a", 0, 0, 0.4919], ["O", "8b", 0, 0.305, 0.5038], ["O", "8b", 0, 0.306, 0.99]], "relaxed_in": "r²SCAN", "starting_structure": "a calculated one from the Alexandria database"}, "ground_state": {"method": "r²SCAN", "program": "dft", "energy_above_hull_meV_per_atom": 27, "magnetic_order": "none"}, "notes_on_the_results": {"notes": ["Without the coupling, neither edge is a threefold level that lies clear of the other bands, so no split-off energy is given.", "Spins at the valence edge: the band's two branches lie within 1 meV of each other. The edge is a valley away from the k-points at which time reversal makes them meet, so it has no linear coefficient. Of such points the band comes nearest to the edge at the zone-boundary point k = (0.5, 0, 0.5), 91 meV lower, near which its branches part by 2αk, with α of 0.10 eV Å along [3 0 1], under 0.05 along [0 1 0], and next to nothing at right angles to both.", "Spins at the conduction edge: the band's two branches lie within 1 meV of each other. The edge lies 0.173 Å⁻¹ from the zone-boundary point k = (1, 0, 0), where time reversal makes them meet, and 171 meV lower than the band there. That is more than the splitting, so the edge has been moved by something else, and no linear coefficient describes it.", "The remaining notes are on the crystal's structure and ground state.", "In our tests on compounds of Rh, Ir, Pd, Pt or Au with oxygen or a halogen, so narrow a gap in r²SCAN was typically 45 to 65% narrower than HSE06's, which may itself be too wide."]}, "run_times": {"this_property": ["r²SCAN+SOC single point with band energies (12 atoms, 5×5×5 k-mesh, with a search for the band edges over many further k-points): 17 s on 16 vCPUs (AMD EPYC)."]}}